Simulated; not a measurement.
{"material": "amorphous SiO₂/largely crystalline HfO₂ with an oxide layer of 75% Y and 25% Ta", "family": "dipole layers between amorphous silica and largely crystalline hafnia", "design": {"dopant": "Y", "codopant": "Ta", "share": 25}, "added_cations_1e14_per_cm2": {"Ta": 1.81, "Y": 5.44}, "method": "Learned potentials made this structure. NEP89 quenched the two films, and PET-MAD relaxed them, and then, with every mass set to 25 u, melted the middle of the stack at 5000 K, held it at 3200 K for 4.5 ps, cooled it to 1400 K in 9 ps and then to 100 K, and relaxed it. r²SCAN at 500 eV (PAW, Γ point, dipole correction) then relaxed it for up to 12 steps, towards 0.12 eV/Å. Atoms tagged 0 stayed where the potentials put them, and those tagged 2 moved as one body. The undoped stacks' and crystalline oxides' values were calculated beforehand in the DFT code, with the same PAW files. A threshold shift is the vacuum step of a blank, which is the same stack with a layer of HfO₂, less this stack's.", "check_against_measurements": "This method missed its check: for six elements, differences between mean shifts were 0.32 V off, where 0.25 was allowed and predicting no change gives 0.44. That supports a large change's direction, and not its size. The other quantities are unchecked. Measured with Y alone, in other stacks: −0.14 V for 0.1 nm of its oxide, and −0.22 V for 0.7 nm (Zheng et al., IEEE Transactions on Electron Devices, 2022).", "limits": "There is no silicon channel, gate metal or fixed charge, and the layer was put at the interface by hand. The potentials have no explicit long-range electrostatics. PET-MAD's energies favour large dipoles more than r²SCAN's do, so it probably exaggerates differences between layers. The slab's free faces can set its gap. The melt's height is fixed by an assumed volume for each oxide, which the added thickness mostly repeats.", "note": "This is one small glass. Its step scatters from glass to glass by 0.6 to 1.2 V, depending on the layer, so only the mean of many is a prediction. A state's shares are as the DFT code divides it among the atoms, and another division would give other shares.", "zero_of_the_shifts": "The blank only adds HfO₂ to HfO₂, which should shift nothing, yet its vacuum step lies 0.26 ± 0.05 V from that of the stack with no layer, for an unknown cause. So the zero of these shifts is unsure by about that much, and those from the blank were mostly more negative than the measured ones. This layer's mean shift is negative from the blank and positive from the stack with no layer, so the calculation doesn't show which way it moves a threshold.", "threshold_shift_of_all_cells_V": {"mean": -0.205, "standard_error": 0.072, "cells": 128, "mean_from_the_stack_with_no_layer": 0.06}, "r2SCAN": {"vacuum_step_hafnia_less_silica_eV": -1.881, "slab_gap_eV": 4.527, "highest_filled_state_shares": {"Si": 0.0, "O": 0.96, "Hf": 0.04, "Y": 0.0, "Ta": 0.0}, "lowest_empty_state_shares": {"Si": 0.0, "O": 0.41, "Hf": 0.49, "Y": 0.04, "Ta": 0.06}, "threshold_shift_V": 0.254, "largest_force_left_eV_per_angstrom": 0.113, "dopants": {"Ta": {"effective_coordination_number": 4.46, "oxygen_bond_angstrom": 1.916, "share_of_its_oxygens_on_Si": 0.0, "share_of_its_oxygens_on_Hf": 0.6}, "Y": {"effective_coordination_number": 5.45, "oxygen_bond_angstrom": 2.251, "share_of_its_oxygens_on_Si": 0.39, "share_of_its_oxygens_on_Hf": 0.61}}, "Si_O_Si_bridges": 43, "oxygens_on_one_Si": 10, "O_O_bonds": 0}, "structure_from_the_learned_potentials": {"cell_angstrom": [10.5, 10.5, 30.0], "elements": "Si Si O O Si O O Si O Si Si Si O O O O Si Si O O O O Si O O O O O Si O Si O O O O O Si O Si O Si O O O O O O O O O Si O Si Si Si Si O Si O O O O O Si Si O O O O O O Si O O O O O O Hf O O O O O Hf O O Hf O Hf O O Hf O O O Hf Hf O Hf Hf O O Hf O O O O Hf Hf O Hf Hf Hf O O O O Hf O O O O O O O Hf O Hf Hf O O Hf O O O O Hf Hf Hf O Hf O O Y O O O O Ta O O O Y Y O Y O Y O O O Y Ta O O", "tags": "1001111011100101110100101010010110101001110001111110100011100001001110101122122121122222211111211212222112122221212111122211111121222121212111221111111111111111111111", "positions_angstrom": [[8.418, 2.161, 11.661], [10.06, 7.42, 6.594], [2.42, 7.739, 7.732], [3.765, 8.016, 10.028], [9.824, 1.401, 14.223], [0.705, 3.707, 9.61], [6.081, 5.321, 10.474], [6.4, 3.985, 7.14], [5.533, 10.104, 10.881], [1.945, 1.724, 12.416], [7.945, 7.258, 14.02], [7.18, 6.887, 6.288], [9.618, 8.591, 7.646], [3.419, 1.642, 13.094], [2.889, 2.609, 8.656], [0.828, 9.382, 10.13], [0.405, 3.691, 11.183], [7.422, 4.609, 9.925], [6.654, 5.325, 6.198], [10.276, 5.036, 11.826], [2.307, 5.9, 5.937], [6.117, 7.909, 5.557], [4.841, 4.861, 11.389], [0.992, 3.598, 7.131], [3.927, 4.069, 10.358], [8.722, 7.001, 5.728], [9.802, 7.638, 11.074], [6.251, 1.048, 8.704], [8.091, 9.01, 8.011], [5.101, 3.899, 12.696], [3.432, 8.661, 8.583], [2.018, 0.953, 10.978], [0.782, 1.227, 13.487], [0.709, 1.144, 8.578], [7.623, 3.441, 11.05], [4.889, 4.062, 7.71], [9.223, 6.21, 11.422], [2.571, 5.163, 8.411], [4.986, 8.916, 6.182], [1.808, 7.213, 11.431], [1.606, 0.176, 9.588], [8.158, 6.462, 12.628], [0.806, 8.001, 5.69], [0.138, 6.085, 7.355], [6.625, 2.439, 6.559], [9.315, 7.489, 14.902], [7.757, 0.897, 10.994], [0.633, 9.059, 12.837], [9.946, 2.386, 11.233], [8.572, 5.704, 10.053], [3.384, 7.56, 11.545], [2.778, 10.134, 8.575], [0.676, 8.386, 11.401], [1.266, 2.675, 8.465], [3.678, 4.028, 8.777], [6.469, 0.862, 7.08], [4.205, 6.201, 12.013], [4.779, 2.452, 13.593], [5.932, 1.384, 13.421], [7.447, 4.266, 8.34], [7.717, 10.283, 7.023], [4.834, 8.659, 7.788], [3.55, 8.438, 5.496], [6.73, 0.129, 10.001], [1.484, 5.181, 7.185], [7.299, 7.582, 7.773], [1.67, 3.299, 12.114], [7.721, 9.439, 9.494], [7.068, 6.255, 14.958], [5.354, 0.035, 6.155], [3.683, 8.633, 12.68], [2.321, 7.546, 6.118], [5.418, 9.933, 15.657], [4.719, 5.212, 17.063], [3.61, 4.453, 24.453], [6.056, 7.947, 24.501], [7.773, 1.039, 20.847], [6.375, 6.195, 22.689], [7.492, 0.947, 22.969], [2.4, 2.711, 18.865], [3.654, 6.192, 22.493], [7.703, 2.752, 18.909], [2.484, 7.917, 20.775], [8.909, 9.695, 22.492], [7.493, 4.446, 22.975], [8.863, 7.947, 24.45], [3.609, 0.948, 24.444], [2.244, 7.944, 22.971], [6.05, 0.943, 24.494], [1.203, 4.391, 18.954], [7.574, 0.989, 16.926], [2.468, 6.088, 18.809], [9.254, 9.752, 20.414], [4.996, 7.651, 19.937], [8.857, 0.949, 24.445], [5.107, 1.075, 20.55], [7.442, 9.808, 15.752], [10.157, 6.195, 24.078], [10.292, 4.437, 20.431], [2.244, 4.446, 22.975], [4.909, 9.693, 24.072], [6.374, 2.697, 22.687], [1.129, 9.696, 22.691], [6.048, 4.344, 18.258], [4.972, 4.613, 19.992], [6.054, 4.442, 24.504], [10.118, 7.89, 20.473], [8.903, 2.7, 22.493], [4.906, 6.194, 24.08], [2.24, 0.947, 22.973], [3.654, 2.703, 22.494], [8.933, 6.122, 20.31], [7.495, 7.945, 22.974], [3.901, 2.729, 20.261], [1.125, 6.194, 22.684], [0.054, 9.885, 18.751], [5.364, 9.855, 18.431], [7.641, 7.866, 20.754], [9.06, 2.785, 20.447], [8.861, 4.453, 24.45], [3.657, 9.693, 22.488], [1.124, 2.696, 22.683], [2.494, 0.989, 20.779], [7.789, 9.814, 19.082], [10.318, 1.067, 20.636], [10.084, 6.084, 18.505], [8.783, 2.57, 17.062], [2.688, 10.06, 18.457], [10.156, 9.694, 24.08], [3.705, 6.198, 20.43], [0.806, 7.943, 24.5], [0.8, 0.947, 24.502], [4.906, 2.696, 24.08], [2.504, 4.418, 20.792], [0.804, 4.443, 24.501], [7.808, 4.459, 20.894], [3.613, 7.946, 24.443], [1.232, 1.002, 19.182], [10.155, 2.696, 24.078], [6.668, 8.133, 18.949], [7.71, 4.23, 16.816], [6.533, 1.018, 19.13], [6.38, 9.694, 22.681], [8.903, 6.197, 22.492], [1.085, 7.944, 18.886], [2.517, 9.925, 15.699], [3.905, 7.799, 17.074], [5.182, 2.536, 18.504], [4.671, 3.122, 15.034], [2.681, 6.105, 16.644], [3.174, 6.022, 14.895], [9.897, 2.451, 15.45], [10.318, 2.6, 18.483], [5.361, 9.877, 12.956], [8.621, 6.289, 16.742], [9.388, 10.452, 14.938], [5.132, 5.163, 14.791], [8.611, 1.918, 13.266], [0.667, 8.935, 14.877], [7.194, 8.729, 13.914], [7.536, 8.279, 16.985], [1.533, 4.65, 16.944], [3.936, 9.688, 20.308], [3.902, 9.598, 16.845], [7.343, 6.164, 18.706], [1.287, 7.433, 16.6]]}, "structure_after_r2SCAN": {"cell_angstrom": [10.5, 10.5, 30.0], "elements": "Si Si O O Si O O Si O Si Si Si O O O O Si Si O O O O Si O O O O O Si O Si O O O O O Si O Si O Si O O O O O O O O O Si O Si Si Si Si O Si O O O O O Si Si O O O O O O Si O O O O O O Hf O O O O O Hf O O Hf O Hf O O Hf O O O Hf Hf O Hf Hf O O Hf O O O O Hf Hf O Hf Hf Hf O O O O Hf O O O O O O O Hf O Hf Hf O O Hf O O O O Hf Hf Hf O Hf O O Y O O O O Ta O O O Y Y O Y O Y O O O Y Ta O O", "tags": "1001111011100101110100101010010110101001110001111110100011100001001110101122122121122222211111211212222112122221212111122211111121222121212111221111111111111111111111", "positions_angstrom": [[8.369, 2.297, 11.565], [10.06, 7.42, 6.594], [2.42, 7.739, 7.732], [3.759, 7.973, 10.02], [9.69, 1.755, 14.168], [0.705, 3.752, 9.581], [6.027, 5.428, 10.396], [6.4, 3.985, 7.14], [5.45, 10.175, 10.804], [1.901, 1.824, 12.404], [7.596, 7.648, 13.76], [7.18, 6.887, 6.288], [9.618, 8.591, 7.646], [3.445, 1.739, 13.045], [2.889, 2.609, 8.656], [0.842, 9.365, 10.064], [0.33, 3.761, 11.136], [7.392, 4.746, 9.865], [6.654, 5.325, 6.198], [10.111, 5.071, 11.787], [2.307, 5.9, 5.937], [6.117, 7.909, 5.557], [4.872, 4.838, 11.346], [0.992, 3.598, 7.131], [3.957, 4.016, 10.351], [8.722, 7.001, 5.728], [9.775, 7.727, 11.176], [6.251, 1.048, 8.704], [8.091, 9.01, 8.011], [5.206, 3.888, 12.632], [3.432, 8.661, 8.583], [1.995, 0.965, 11.007], [0.673, 1.444, 13.478], [0.709, 1.144, 8.578], [7.586, 3.562, 10.95], [4.889, 4.062, 7.71], [9.104, 6.32, 11.414], [2.571, 5.163, 8.411], [4.986, 8.916, 6.182], [1.77, 7.193, 11.396], [1.607, 0.184, 9.585], [7.923, 6.657, 12.493], [0.806, 8.001, 5.69], [0.138, 6.085, 7.355], [6.625, 2.439, 6.559], [8.973, 7.846, 14.638], [7.662, 0.984, 11.039], [0.763, 9.242, 12.722], [9.904, 2.419, 11.116], [8.512, 5.868, 9.992], [3.352, 7.494, 11.52], [2.778, 10.134, 8.575], [0.695, 8.421, 11.371], [1.266, 2.675, 8.465], [3.678, 4.028, 8.777], [6.469, 0.862, 7.08], [4.143, 6.113, 12.03], [4.78, 2.607, 13.68], [5.926, 1.477, 13.763], [7.447, 4.266, 8.34], [7.717, 10.283, 7.023], [4.834, 8.659, 7.788], [3.55, 8.438, 5.496], [6.721, 0.153, 9.999], [1.484, 5.181, 7.185], [7.299, 7.582, 7.773], [1.616, 3.389, 12.063], [7.735, 9.476, 9.501], [6.62, 6.755, 14.712], [5.354, 0.035, 6.155], [3.681, 8.523, 12.676], [2.321, 7.546, 6.118], [4.954, 10.261, 15.43], [4.34, 5.745, 16.821], [3.134, 5.079, 24.187], [5.579, 8.573, 24.234], [7.295, 1.674, 20.588], [5.899, 6.821, 22.422], [7.016, 1.573, 22.702], [1.94, 3.306, 18.633], [3.178, 6.818, 22.226], [7.257, 3.332, 18.624], [2.035, 8.524, 20.516], [8.433, 10.321, 22.226], [7.017, 5.072, 22.708], [8.387, 8.574, 24.183], [3.133, 1.574, 24.178], [1.768, 8.57, 22.704], [5.574, 1.569, 24.227], [0.743, 5.0, 18.748], [7.165, 1.564, 16.625], [2.042, 6.663, 18.574], [8.794, 10.343, 20.149], [4.566, 8.266, 19.667], [8.381, 1.575, 24.179], [4.637, 1.682, 20.3], [6.986, 10.454, 15.375], [9.681, 6.821, 23.811], [9.823, 5.051, 20.227], [1.768, 5.072, 22.708], [4.432, 10.319, 23.806], [5.898, 3.323, 22.42], [0.653, 10.322, 22.424], [5.666, 4.931, 18.06], [4.519, 5.226, 19.74], [5.578, 5.068, 24.238], [9.674, 8.492, 20.204], [8.426, 3.326, 22.226], [4.43, 6.82, 23.814], [1.764, 1.573, 22.707], [3.177, 3.329, 22.228], [8.477, 6.74, 20.046], [7.019, 8.571, 22.708], [3.44, 3.347, 20.005], [0.649, 6.821, 22.417], [-0.407, 10.479, 18.504], [4.9, 10.468, 18.173], [7.192, 8.501, 20.472], [8.602, 3.392, 20.185], [8.385, 5.079, 24.184], [3.181, 10.319, 22.222], [0.648, 3.322, 22.417], [2.023, 1.586, 20.531], [7.321, 10.44, 18.832], [9.849, 1.666, 20.388], [9.656, 6.659, 18.273], [8.373, 3.129, 16.806], [2.218, 10.617, 18.226], [9.68, 10.321, 23.813], [3.279, 6.825, 20.173], [0.329, 8.569, 24.234], [0.324, 1.573, 24.236], [4.43, 3.322, 23.813], [2.048, 5.036, 20.548], [0.328, 5.069, 24.234], [7.317, 5.072, 20.599], [3.137, 8.572, 24.176], [0.77, 1.599, 18.938], [9.679, 3.322, 23.811], [6.227, 8.761, 18.636], [7.34, 4.801, 16.546], [6.059, 1.626, 18.884], [5.904, 10.32, 22.414], [8.427, 6.823, 22.226], [0.667, 8.542, 18.622], [2.09, 10.396, 15.486], [3.476, 8.296, 16.918], [4.734, 3.154, 18.278], [4.475, 3.452, 14.98], [2.315, 6.586, 16.42], [2.79, 6.398, 14.676], [9.728, 2.793, 15.399], [9.851, 3.219, 18.283], [4.953, 10.148, 12.816], [8.191, 6.88, 16.501], [9.098, 10.829, 14.766], [4.758, 5.552, 14.541], [8.535, 2.327, 13.176], [0.302, 9.3, 14.709], [6.909, 9.146, 13.612], [7.149, 8.935, 16.682], [1.134, 5.173, 16.741], [3.477, 10.29, 20.056], [3.467, 10.087, 16.629], [6.903, 6.787, 18.436], [0.907, 7.919, 16.382]]}, "run_times": ["melt and quench of 2 cells with the learned potential PET-MAD, 64 runs (166 atoms): 3,038 to 5,411 s each on 4 vCPUs (AMD EPYC).", "r²SCAN relaxation, 128 runs (166 atoms): 117 to 782 s each on 16 vCPUs (AMD EPYC, Intel Xeon).", "HSE06 single point, 4 runs (166 atoms): 373 to 841 s each on 16 vCPUs (AMD EPYC, Intel Xeon)."]}